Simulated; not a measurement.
{"material": "amorphous Si₇₉La₂₁ oxynitride with 21% N", "family": "silicate glasses and oxynitrides", "design": {"base": "Si", "second": "La", "second_percent": 21, "third": null, "third_percent": 0, "fourth": null, "fourth_percent": 0, "nitrogen": 21}, "nominal_atomic_percent": {"La": 7.74, "N": 13.26, "O": 49.9, "Si": 29.1}, "method": "One cell of this glass, which learned potentials quenched from the melt and DFT then relaxed. One cell's values scatter about the glass's. Springs kept the hot anions from pairing. So fast a quench leaves more disorder than a real glass has, and the composition may really crystallise or unmix. VASP then calculated the cells in r²SCAN+rVV10 at one k-point, without spin. A cell counts as relaxed if no force is over 0.15 eV/Å. A learned potential proposes how the ions follow a strain or a field, and directions in which it slides are pinned. That can leave one cell's modulus a fifth too high. The moduli are Voigt's averages, an upper bound. Neighbours are counted within 1.32 times the cation's usual distance to its three nearest anions, and their means are over the cations. The mean bond length averages each kind of bond's median. The formation energy is from the elements' crystals and molecules, whose runs had their own cutoff and k-meshes, with no correction. The electrons' responses are plain r²SCAN's. The spectrum is of independent electrons on a finer mesh, with the empty bands raised by HSE06's shift. Tauc's line is fitted where α is 30,000 to 200,000 per cm, and no gap is given where it ends well below the cells' lowest transitions. The index is at 633 nm, from ε∞ in a finite field, with that spectrum's dispersion.", "check_against_measurements": {"summary": "Against measurements on dense films and bulk glasses of oxides and oxynitrides, this method's mean error, and its root-mean-square error in a change, were: density 1% low and 5% (45 cases); Young's modulus 18% low and 21% (29 cases); index 1% high and 3% (34 cases); dielectric constant κ 3% low and 37% (76 cases); Tauc gap 13% low and 23% (31 cases, and 1 with no value). Over amorphous materials of all sorts, they were 1% high and 2% for 50 bond lengths, and 1% high and 13% for 53 coordination numbers. No formation energy or thermal conductivity was compared.", "properties": {"density": {"bar": "met", "least_change_taken_as_resolved": "12%"}, "Young's modulus": {"bar": "missed, with an error in a change of 21% (23% among films), against a bar of 11% and 64% for predicting no change", "least_change_taken_as_resolved": "26%"}, "refractive index": {"bar": "missed, with an error in a change of 4.1% among films, against a bar of 3.5% and 19% for predicting no change", "least_change_taken_as_resolved": "7%"}, "dielectric constant κ": {"bar": "missed, with an error in a change of 37% (45% among films), against a bar of 15% and 90% for predicting no change", "least_change_taken_as_resolved": "57%"}, "Tauc gap": {"bar": "missed, with an error in a change of 23%, against a bar of 9% and 39% for predicting no change", "least_change_taken_as_resolved": "26%"}, "mean bond length": {"bar": "missed, with an error in a change of 2.7% among films, against a bar of 2% and 22% for predicting no change", "least_change_taken_as_resolved": "4%"}, "mean coordination number": {"bar": "missed, with an error in a change of 13% (15% among films), against a bar of 10% and 69% for predicting no change", "least_change_taken_as_resolved": "17%"}}}, "atoms_in_the_cell": {"La": 8, "N": 14, "O": 51, "Si": 30}, "density_g_per_cm3": 3.489, "youngs_modulus_gpa": 88.184, "mean_coordination": 4.632, "mean_bond_length_angstrom": 1.927, "formation_energy_ev_per_atom": -2.699, "bulk_modulus_gpa": 65.962, "shear_modulus_gpa": 34.523, "failures": [], "structure_from_the_learned_potential": {"cubic_cell_side_angstrom": 11.221, "positions_angstrom": {"La": [[8.702, 9.183, 5.092], [3.621, 10.427, 1.777], [2.229, 5.772, 0.608], [7.813, 9.882, 1.338], [5.493, 7.554, 7.032], [8.626, 1.339, 8.68], [6.669, 3.065, 5.708], [2.836, 4.456, 4.432]], "N": [[2.718, 1.873, 6.177], [10.422, 5.567, 7.88], [4.908, 0.661, 6.085], [0.447, 5.14, 9.998], [10.937, 7.906, 3.351], [7.063, 2.093, 3.501], [1.246, 9.826, 2.686], [4.208, 11.103, 10.816], [3.457, 3.548, 10.773], [0.238, 10.432, 4.904], [10.299, 3.015, 9.479], [10.367, 4.711, 3.322], [6.827, 9.728, 7.295], [4.892, 9.027, 8.995]], "O": [[0.589, 3.222, 5.165], [3.998, 7.109, 0.603], [7.533, 8.683, 9.79], [4.571, 8.802, 5.447], [9.13, 2.688, 1.974], [9.728, 4.729, 0.567], [7.575, 6.943, 0.447], [1.112, 3.528, 7.635], [2.305, 9.479, 9.766], [0.679, 7.678, 8.856], [3.849, 6.357, 5.23], [9.513, 2.208, 4.458], [6.712, 11.075, 9.803], [7.96, 5.168, 2.388], [7.42, 6.151, 9.021], [0.422, 1.31, 2.766], [9.636, 10.484, 6.908], [9.362, 4.362, 5.803], [5.464, 4.586, 9.335], [8.891, 0.084, 2.837], [1.509, 5.939, 3.159], [5.847, 2.178, 10.3], [6.225, 5.224, 6.885], [8.753, 7.045, 6.143], [10.31, 9.546, 1.006], [6.961, 10.47, 4.786], [2.014, 8.266, 4.99], [2.966, 4.105, 2.147], [8.087, 7.936, 2.792], [0.116, 1.196, 6.868], [0.541, 0.461, 0.293], [2.592, 1.643, 1.378], [4.381, 2.514, 8.221], [6.272, 0.58, 1.182], [9.626, 7.141, 10.053], [5.553, 9.046, 1.556], [11.155, 6.165, 5.349], [7.605, 3.447, 8.15], [2.554, 0.472, 4.031], [9.114, 0.196, 10.895], [0.932, 7.692, 0.813], [5.037, 2.677, 1.673], [5.856, 6.534, 2.454], [3.365, 0.062, 8.277], [0.983, 9.905, 7.447], [4.446, 2.798, 4.475], [4.788, 0.606, 3.329], [0.494, 3.117, 0.725], [3.73, 8.017, 3.034], [7.367, 1.113, 6.718], [10.952, 10.016, 9.691]], "Si": [[5.665, 0.662, 10.821], [9.275, 4.297, 2.057], [11.152, 10.804, 6.589], [6.455, 11.023, 6.217], [10.526, 10.731, 11.066], [0.227, 8.667, 1.809], [4.682, 3.209, 9.7], [0.034, 6.195, 3.707], [4.829, 7.623, 1.842], [10.87, 6.507, 9.248], [1.038, 0.079, 3.622], [9.827, 5.89, 6.325], [1.173, 2.372, 6.495], [7.429, 6.659, 2.066], [3.574, 7.848, 4.662], [0.84, 8.957, 4.176], [3.564, 3.01, 1.115], [8.632, 1.635, 3.164], [10.755, 3.886, 10.852], [3.752, 10.182, 9.451], [5.847, 1.583, 2.526], [10.279, 3.611, 4.662], [3.911, 1.243, 4.753], [0.95, 9.269, 8.94], [6.457, 9.647, 8.942], [3.841, 1.259, 7.328], [11.169, 4.162, 8.563], [8.011, 7.165, 10.124], [6.75, 4.788, 8.363], [0.969, 1.675, 1.257]]}}, "structure_relaxed_by_dft": {"cubic_cell_side_angstrom": 11.217, "positions_angstrom": {"La": [[8.691, 9.18, 5.095], [3.627, 10.44, 1.779], [2.224, 5.762, 0.606], [7.805, 9.869, 1.324], [5.453, 7.545, 7.049], [8.641, 1.323, 8.678], [6.647, 3.051, 5.728], [2.831, 4.45, 4.424]], "N": [[2.726, 1.871, 6.173], [10.415, 5.578, 7.877], [4.912, 0.668, 6.08], [0.444, 5.137, 9.989], [10.923, 7.895, 3.334], [7.061, 2.099, 3.512], [1.243, 9.819, 2.673], [4.207, 11.111, 10.829], [3.456, 3.542, 10.764], [0.235, 10.426, 4.9], [10.3, 3.005, 9.467], [10.372, 4.697, 3.31], [6.823, 9.725, 7.299], [4.898, 9.031, 9.026]], "O": [[0.6, 3.21, 5.147], [3.991, 7.102, 0.604], [7.547, 8.69, 9.798], [4.551, 8.807, 5.462], [9.118, 2.679, 1.964], [9.719, 4.726, 0.558], [7.58, 6.96, 0.461], [1.107, 3.531, 7.625], [2.303, 9.496, 9.769], [0.686, 7.685, 8.839], [3.839, 6.358, 5.222], [9.52, 2.194, 4.449], [6.714, 11.067, 9.814], [7.959, 5.171, 2.394], [7.434, 6.153, 9.031], [0.417, 1.309, 2.765], [9.639, 10.479, 6.918], [9.375, 4.349, 5.803], [5.482, 4.59, 9.346], [8.876, 0.076, 2.829], [1.513, 5.942, 3.148], [5.851, 2.179, 10.296], [6.221, 5.224, 6.89], [8.752, 7.042, 6.119], [10.299, 9.545, 1.002], [6.942, 10.448, 4.781], [1.999, 8.261, 4.988], [2.951, 4.094, 2.141], [8.075, 7.945, 2.811], [0.117, 1.201, 6.858], [0.544, 0.452, 0.292], [2.591, 1.637, 1.381], [4.399, 2.532, 8.205], [6.277, 0.584, 1.192], [9.639, 7.152, 10.064], [5.552, 9.047, 1.563], [11.159, 6.16, 5.343], [7.616, 3.447, 8.149], [2.552, 0.474, 4.026], [9.11, 0.208, 10.887], [0.909, 7.676, 0.791], [5.029, 2.668, 1.67], [5.85, 6.536, 2.461], [3.385, 0.076, 8.284], [0.997, 9.913, 7.439], [4.442, 2.801, 4.468], [4.786, 0.606, 3.333], [0.493, 3.112, 0.721], [3.719, 8.027, 3.034], [7.367, 1.099, 6.72], [10.94, 10.018, 9.679]], "Si": [[5.671, 0.665, 10.826], [9.271, 4.29, 2.051], [11.154, 10.803, 6.58], [6.447, 11.006, 6.217], [10.519, 10.725, 11.058], [0.221, 8.657, 1.799], [4.687, 3.215, 9.698], [0.035, 6.19, 3.699], [4.82, 7.622, 1.844], [10.875, 6.513, 9.246], [1.035, 0.07, 3.615], [9.83, 5.887, 6.318], [1.18, 2.375, 6.487], [7.427, 6.663, 2.079], [3.558, 7.853, 4.662], [0.827, 8.946, 4.163], [3.557, 3.004, 1.108], [8.625, 1.628, 3.161], [10.75, 3.881, 10.839], [3.759, 10.19, 9.461], [5.848, 1.59, 2.534], [10.283, 3.602, 4.649], [3.907, 1.241, 4.751], [0.952, 9.278, 8.934], [6.464, 9.641, 8.947], [3.851, 1.267, 7.324], [11.157, 4.164, 8.553], [8.026, 7.173, 10.133], [6.765, 4.792, 8.369], [0.967, 1.67, 1.255]]}}, "run_times": ["melt and quench on the learned potential PET-MAD-S 1.6 (with VASP's single points, to correct its pressure), 6 runs (95 to 103 atoms): 5,877 to 8,955 s each on 4 vCPUs (AMD EPYC).", "r²SCAN+rVV10 relaxation in VASP, 6 runs (95 to 103 atoms): 268 to 1,164 s each on 16 vCPUs (AMD EPYC, Intel Xeon).", "r²SCAN response to a field in VASP, 4 runs (95 to 103 atoms): 1,688 to 2,919 s each on 16 vCPUs (AMD EPYC).", "r²SCAN+rVV10 force constants in VASP, 4 runs (95 to 103 atoms): 593 to 1,526 s each on 16 vCPUs (AMD EPYC, Intel Xeon).", "r²SCAN+rVV10 elastic constants in VASP, 6 runs (95 to 103 atoms): 773 to 1,616 s each on 16 vCPUs (AMD EPYC, Intel Xeon).", "HSE06 levels in VASP, 4 runs (95 to 103 atoms): 157 to 369 s each on 16 vCPUs (AMD EPYC, Intel Xeon).", "r²SCAN optical spectrum in VASP, 4 runs (95 to 103 atoms): 763 to 1,176 s each on 16 vCPUs (AMD EPYC, Intel Xeon).", "r²SCAN response to a field in VASP (again, by damped steps, as the Born charges had missed their sum rule) (98 atoms): 2,802 s on 16 vCPUs (AMD EPYC)."]}